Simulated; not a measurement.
{"fragment": "Co(cyclo[CCHCHCHCH])", "formula": "CoC5H4", "covered_by": "Si*, 18 in the cell, or 15.4 a nm²", "face": "CoSi(100)", "about": "Part of a network of reactions for the thermal atomic layer deposition of CoSi on itself. The slab was cut from the crystal at rev-vdW-DF2's lattice (a = 4.419 Å), and is 7.5 Å thick, with its lowest 50% of atoms held and Co and Si outermost. In rev-vdW-DF2 it had the lowest surface energy, by only 1 to 3%, of 29 endings of 6 low-index faces that aren't polar, each in its smallest cell, at chemical potentials midway between those of the film's equilibria with its two neighbouring solids. In rev-vdW-DF2's tests of this slab with Cl, CO and an adatom, a finer k-mesh than the energies' moved an energy of adsorption by up to 0.008 eV (0.5%), a wider cell (where the site was the same) by 0.005 eV (0.3%), and more held layers by 0.01 eV (0.7%), where the percentages are of those energies' mean size. The clean slab has no moment in rev-vdW-DF2, but r²SCAN+rVV10 has a magnetic state that is 20 meV an atom lower, which isn't used.", "method": "Plane-wave PAW DFT in our DFT code. rev-vdW-DF2 made the structures and vibrations, from starts that learned potentials proposed, and r²SCAN+rVV10, optB88-vdW and RPBE are single points on those structures. optB88-vdW is close kin to rev-vdW-DF2, so their agreement shows little. RPBE has no dispersion, so it binds large fragments too weakly, to the slab and to each other. A star marks what is adsorbed. Energies are electronic, with no zero-point energy unless they say so. PET-MAD ran with D3 dispersion. The slab is Co48Si48, with its lowest 48 atoms held, in a cell of 1.17 nm² by 27.5 Å, with a dipole correction. Its k-mesh is 2×2 shifted for structures and 3×3 for energies, which are extrapolated from a Gaussian smearing of 0.2 eV. Each energy had a search for lower electronic states. rev-vdW-DF2's also tested for a magnet, and the other methods have spin only where it found one. In a bond or a structure the slab's atoms are marked (s) and the layer's (l), and z is from the slab's highest atom under the layer alone. Atoms count as bonded within 1.22 times the sum of their covalent radii plus 0.1 Å, and hollows of different stacking aren't told apart. Wavenumbers are with the slab held still, so by the reduced mass the stretch of a bond to one of its atoms is too low, by up to about half where that atom is much the lighter. The layer is held still too, so the stretch of a heavy atom's bond to one of its light atoms can be several times too low. The layer serves as the surface. Its atoms stay near their places in the lowest arrangement found in which all touch the slab, and none of the slab's moves by over about 1.8 Å. Each energy is taken against that layer alone. Whatever the equation names is added to the whole layer. Whether such a layer would form, or last at a process's temperature, isn't tested here.", "the_layer_alone_in_rev-vdW-DF2": {"copies_by_their_bonds": {"Si to 1 Co and 1 Si": 10, "Si to 1 Co and 2 Si": 2, "Si to 2 Co and 2 Si": 2, "Si to 2 Co and 3 Si": 2, "Si to 2 Co and 1 Si": 1, "Si to 1 Co": 1}, "contacts_of_bonding_length_between_copies": {"Si–Si": 27}}, "known_errors": ["Against 9 binding energies of H, O and small molecules on Ru, Rh and Ir, derived from measurements, the mean absolute error was 0.33 eV (29% of the mean size) in rev-vdW-DF2, 0.49 (43%) in r²SCAN+rVV10, 0.33 (29%) in optB88-vdW and 0.29 (25%) in RPBE. In rev-vdW-DF2, all of them were too strong. RPBE's error is mostly that of NH₃ and two alkanes, which it binds too weakly or not at all. In rev-vdW-DF2, 7 differences between them of over 0.2 eV (0.61 on average) were 25% off, and 100% had the right sign. So rev-vdW-DF2 missed our pass mark (0.2 eV and 25%, with differences under 50% off and 85% right in sign). Trends between faces are barely tested. No measured case had a halogen, a precursor or a large ligand, or was on Mo or a compound.", "In all 26 whole reactions that were checked against tabulated enthalpies (of metal halides, carbonyls and RuO₄), all four methods put the way from the gaseous precursor to the film too far uphill, by a mean 1.6 to 1.9 eV a molecule (47% to 57% of the mean size). Their spread doesn't show this error, and how it's shared among the steps is unknown.", "That check is of clean faces. Among spectators only two values were checked, water's binding among O on Ru and CO's barrier to burning among O on Rh (with 0.44 of a layer, against the measured 0.5), and the mean absolute error was 0.18 eV (20% of the mean size) in rev-vdW-DF2, 0.33 (37%) in r²SCAN+rVV10, 0.18 (21%) in optB88-vdW and 0.27 (30%) in RPBE. These are too few for a pass.", "A lower arrangement may exist. A fragment that is no step's reactant has seldom had such a start.", "Of 161 random states and tops on covered faces, a search twice as long from another seed found one lower by over 0.1 eV for 29 (18%), by 1.12 eV at most, and only a higher one for 25. It found one for 1 of the 2 that had none.", "In 14 random cases with no spin in the narrower cells, VASP's r²SCAN+rVV10 gave the saddles' heights over their two ends within 0.008 eV of this program's on average (1.0% of their mean size), and 0.04 eV at worst."], "search": "The learned potential PET-MAD relaxed 112 starts, and then 96 changes to the lowest. Another learned potential relaxed the lowest again, with more starts. DFT relaxed 5 of the proposed structures.", "reaction": "Co(solid) + 5 CH4(g) → Co(cyclo[CCHCHCHCH])* + 8 H2(g)", "its_energy_eV": {"covered": {"rev-vdW-DF2": 4.38, "r²SCAN+rVV10": 5.24, "optB88-vdW": 4.46, "RPBE": 5.74, "range": "1.36 eV, 27% of their mean size (0.86 eV without RPBE)", "signs": "agree"}, "clean": {"rev-vdW-DF2": 5.13, "r²SCAN+rVV10": 5.93, "optB88-vdW": 5.16, "RPBE": 6.59}}, "rise_from_the_clean_face_eV": {"rev-vdW-DF2": -0.75, "r²SCAN+rVV10": -0.69, "optB88-vdW": -0.7, "RPBE": -0.85, "range": "0.16 eV, 21% of their mean size (0.06 eV without RPBE)", "signs": "agree"}, "in_rev-vdW-DF2": {"bonded": "Co to 4 Si; C to 1 Si", "bonded_on_the_clean_face": "Co to 3 Co and 2 Si; C to 1 Co", "bonds_to_the_slab_Å": {"Co1–Si(l)": [2.3, 2.33, 2.37, 2.38], "C2–Si(l)": [1.93]}, "own_bonds_Å": {"Co1–C2": 2.09, "Co1–C3": 2.09, "C2–C3": 1.44, "Co1–C5": 2.12, "C3–C5": 1.43, "Co1–C7": 2.13, "C5–C7": 1.42, "Co1–C9": 2.09, "C2–C9": 1.44, "C7–C9": 1.43}, "bader_charge_e": -0.92, "bader_charges_e": {"Co1": -0.08, "C2": -0.69, "C3": -0.11, "C5": -0.1, "C7": -0.09, "C9": -0.11}, "work_function_eV": {"the_layer_alone": 4.58, "with_it": 4.02}, "structure_Å": "Co1 0.00 0.00 3.12; C2 1.66 0.77 4.14; C3 0.45 1.43 4.58; H4 0.25 2.50 4.51; C5 -0.44 0.46 5.15; H6 -1.43 0.66 5.55; C7 0.20 -0.81 5.08; H8 -0.21 -1.76 5.42; C9 1.48 -0.62 4.47; H10 2.20 -1.41 4.26; Si(l) 0.05 -2.06 2.03; Si(l) -0.68 1.82 1.77; Si(l) -1.83 -0.38 1.77; Si(l) 1.44 -0.07 1.23; Si(l) 2.78 1.36 2.69"}, "doubts": ["Some of these results are doubtful; see the notes after them."], "notes_on_the_results": {"doubts": ["Co(cyclo[CCHCHCHCH])* moves an atom of the slab or the layer by 0.78 Å, so it doesn't simply lie on the face as that was cut."]}, "run_times": ["a search for a fragment's layers with the learned potential PET-MAD (120 atoms): 4,148 s on 16 vCPUs (AMD EPYC).", "anneals by molecular dynamics, and relaxations with a learned potential, and not DFT (114 atoms): 152 s on one shared H100.", "relaxations with a learned potential, and not DFT, 2 runs (114 to 124 atoms): 2 to 30 s each on one shared H100.", "rev-vdW-DF2 relaxation of a slab in our DFT code, 10 runs (114 to 124 atoms): 94 to 639 s each on 16 vCPUs (AMD EPYC, Intel Xeon).", "rev-vdW-DF2 single point on a slab in our DFT code, with a search for lower electronic states, 4 runs (114 to 124 atoms): 37 to 1,071 s each on 16 vCPUs (AMD EPYC, Intel Xeon).", "a search for a fragment's poses with the learned potential PET-MAD (124 atoms): 1,339 s on 16 vCPUs (AMD EPYC).", "r²SCAN+rVV10 single point on a slab in our DFT code, with a search for lower electronic states, 2 runs (114 to 124 atoms): 204 to 432 s each on 16 vCPUs (AMD EPYC, Intel Xeon).", "optB88-vdW single point on a slab in our DFT code, with a search for lower electronic states, 2 runs (114 to 124 atoms): 85 to 168 s each on 16 vCPUs (AMD EPYC, Intel Xeon).", "RPBE single point on a slab in our DFT code, with a search for lower electronic states, 2 runs (114 to 124 atoms): 49 to 68 s each on 16 vCPUs (AMD EPYC).", "rev-vdW-DF2 force constants of an adsorbate by finite differences in our DFT code, 2 runs (124 atoms): 633 to 2,283 s each on 16 vCPUs (AMD EPYC, Intel Xeon)."]}